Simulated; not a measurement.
{"formula": "Sr2ZnRuO6", "space_group": "C2/m", "property": "lattice thermal conductivity", "of": {"temperature_K": 300}, "method": {"name": "harmonic phonons by finite displacements in r²SCAN", "program": "Our DFT code for the forces and phonopy 4.13 for the interpolation, with our own scripts for the force constants and sums", "known_error": "In our tests of r²SCAN, 11 of 136 crystals with a measured structure had an imaginary mode, and in 7 crystals whose lowest mode was at 20i to 73i cm⁻¹, VASP's lay within 9 cm⁻¹ of it."}, "notes": ["The electrons are smeared by 0.15 eV, which weakens any anomaly that comes from the Fermi surface.", "The k-points can move a metal's low modes far: in our tests a denser mesh raised one by half in one metal, and made a large imaginary one real in another.", "The spectrum is that of this magnetic state, and weak moments that the real metal lacks could hide an instability.", "Wavevectors q are in the reciprocal axes of the conventional cell.", "The remaining notes are on the crystal's structure and ground state.", "Without a U, r²SCAN can turn an insulating oxide or halide with moments into a metal.", "r²SCAN can give a metal moments that are too large, or that the real one lacks, and can choose the wrong order."], "caution": "Some of these results are doubtful; see the notes after them.", "structure": {"cell": {"a": 9.626, "b": 5.556, "c": 5.621, "beta": 125.56}, "sites": [["Sr", "4i", 0.2502, 0, 0.7479], ["Zn", "2a", 0, 0, 0], ["Ru", "2d", 0, 0.5, 0.5], ["O", "4i", 0.2591, 0, 0.2064], ["O", "8j", 0.0279, 0.2579, 0.2883]], "relaxed_in": "r²SCAN", "starting_structure": "a calculated one from the Alexandria database"}, "values": {"conductivity_W_per_m_K": null}, "ground_state": {"method": "r²SCAN", "program": "our DFT code", "energy_above_hull_meV_per_atom": 11, "magnetic_order": "ferromagnetic"}, "notes_on_the_results": {"notes": ["No conductivity was calculated, since the Boltzmann equation needs every phonon to be real.", "There are imaginary modes at 1 of the 6 wavevectors that were calculated. The lowest calculated mode is 44i cm⁻¹ at the zone-boundary point q = (1, 0, 0). It has 60% of its kinetic energy on O and 40% on Sr. O moves furthest. So in r²SCAN the crystal would distort at 0 K, but that functional can invent such a mode in a magnetic metal. In our test it gave a stable ferromagnet (hcp Co) a mode of about 250i cm⁻¹ in two codes, where PBEsol has a real one at 266 cm⁻¹.", "The remaining notes are on the crystal's structure and ground state.", "The ground state leaves out spin–orbit coupling, which is strong on Ru, and can change or remove the moments, and with them the order and any gap."]}, "run_times": {"this_property": ["Our DFT code, r²SCAN single point, 97 runs (spin-polarised): from 22 s (10 atoms, 8×8×8 k-mesh) to 2.9 min (20 atoms, 720 k-points) on 16 vCPUs (AMD EPYC), summing to 1.7 h.", "phonopy, phonon spectrum and thermal properties from given force constants (10 atoms): 2 s on 4 vCPUs (Intel Xeon).", "phonopy, phonon density of states from given force constants (10 atoms): 2 s on 4 vCPUs (Intel Xeon).", "Together these used 28 vCPU-hours."]}}